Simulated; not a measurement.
{"formula": "Li4CrSbPo2O12", "space_group": "P1", "property": "effective masses", "method": {"name": "r²SCAN without spin–orbit coupling or phonons, as the bare bands' conductivity masses, averaged over each edge's carriers at 300 K", "program": "The DFT code and BoltzTraP2 26.3.1"}, "notes": ["A carrier's mass is the harmonic mean over directions.", "The distance to the next band is the least at one k-point, among the states within 0.1 eV of the edge.", "The moments are held in their order, which a real crystal may have lost at 300 K. Another order, even of nearly the same energy, can halve or double a heavy mass.", "The calculated cell is nearly 4 copies of a smaller one. That folds the bands, so the next band can be the same one, brought from another wavevector.", "The remaining notes are on the crystal's structure and ground state.", "Nearly all the compounds of Po from which the hull is built are copies of like elements' compounds, so a missing competing phase is likelier than usual.", "Without spin–orbit coupling, the gap in r²SCAN of a compound of Pb, Bi or Po can be far wider than the real one, as it is in PbTe and Bi₂Te₃.", "r²SCAN can choose the wrong magnetic order, or give one to a crystal that really has none."], "caution": "Some of these results are doubtful; see the notes after them.", "structure": {"cell": {"a": 5.194, "b": 5.612, "c": 7.713, "alpha": 84.38, "beta": 89.7, "gamma": 89.87}, "sites": [["Li", "1a", 0, 0, 0], ["Li", "1a", -0.0015, 0.9802, 0.4873], ["Li", "1a", 0.519, 0.5005, -0.0056], ["Li", "1a", 0.5165, 0.4971, 0.4916], ["Cr", "1a", 0.0163, 0.5657, 0.2686], ["Sb", "1a", 0.5058, 0.0793, 0.7843], ["Po", "1a", -0.0013, 0.5769, 0.7637], ["Po", "1a", 0.516, 0.0428, 0.2815], ["O", "1a", 0.1561, 0.6001, 0.073], ["O", "1a", 0.1809, 0.9234, 0.723], ["O", "1a", 0.1535, 0.3249, 0.3675], ["O", "1a", 0.3085, 0.7557, 0.374], ["O", "1a", 0.3549, 0.4104, 0.7232], ["O", "1a", 0.3572, 0.0982, 0.0192], ["O", "1a", 0.6491, 0.1164, 0.5497], ["O", "1a", 0.7242, 0.4733, 0.2266], ["O", "1a", 0.6955, 0.7852, 0.8755], ["O", "1a", 0.8758, 0.9116, 0.2395], ["O", "1a", 0.7958, 0.2705, 0.8821], ["O", "1a", 0.8572, 0.6303, 0.5241]], "relaxed_in": "r²SCAN", "starting_structure": "a guess, made by putting other elements into another crystal's structure, with its cell estimated from like compounds, by learned potentials and a fit to DFT's volumes"}, "values": {"electron_mass_mₑ": 6.5, "electron_masses_by_direction_mₑ": {"at 2° from [110]": 3.7, "at 14° from [1−10]": 6.7, "at 14° from the normal to the ab plane": 21}, "electron_density_of_states_mass_mₑ": 7.1, "effective_density_of_conduction_states_at_300_K_per_cm3": 4.8e+20, "distance_to_the_next_conduction_band_of_its_spin_eV": 0.86, "hole_mass_mₑ": 6.4, "hole_masses_by_direction_mₑ": {"at 9° from [110]": 4.0, "at 13° from [1−10]": 5.7, "at 3° from the normal to the ab plane": 23}, "hole_density_of_states_mass_mₑ": 6.7, "effective_density_of_valence_states_at_300_K_per_cm3": 4.4e+20, "distance_to_the_next_valence_band_of_its_spin_eV": 0.17}, "ground_state": {"method": "r²SCAN", "program": "dft", "energy_above_hull_meV_per_atom": 135, "magnetic_order": "antiferromagnetic", "kind_of_order_is_decided_in_this_method": false}, "notes_on_the_results": {"notes": ["The gap of these bands, 0.35 eV, is well under HSE06's, 1.00, so their edges may be other states than the real ones, or have other shapes.", "The remaining notes are on the crystal's structure and ground state.", "The crystal's relaxation moved far from the starting structure.", "The magnetic order is undecided, since the lowest states are too close to rank with confidence.", "The ground state's band edges weren't searched for again with spin–orbit coupling, so its gap with that may be too wide."], "on_the_method": {"known_error": "We have no test on magnets or on bands as narrow as its electrons' and holes', whose masses depend strongly on the functional, and whose real carriers often hop as small polarons."}}, "run_times": {"this_property": ["r²SCAN single point with band energies, 5 runs (40 atoms, 96 k-points, spin-polarised): from 6.5 min (bands at 1 k-point) to 22 min (bands at 320 k-points) on 16 vCPUs (Intel Xeon), summing to 78 min.", "BoltzTraP2, band interpolation and Boltzmann transport (40 atoms, 8 bands, 344 irreducible k-points): 4 s on 4 vCPUs (AMD EPYC).", "Together these used 21 vCPU-hours."]}}